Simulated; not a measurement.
{"formula": "Sr2Pb2Cu3CmO8", "space_group": "P2/m", "property": "refractive index and optical absorption", "method": {"name": "r²SCAN by independent particles, moved to HSE06's gap, without excitons, local fields, phonons or spin–orbit coupling", "program": "dft", "known_error": "We have no test on magnets, and in our tests on 54 other crystals with direct gaps over 1.2 eV, it missed the refractive index measured below the gap by 3% on average."}, "notes": ["Spin–orbit coupling, which is left out, may change the gap and this spectrum.", "The onsets share the error of HSE06's gap. We have no test on such magnets, and in our tests on four magnetic dioxides of actinides HSE06 missed the measured gap by 0.3 eV on average.", "The remaining notes are on the crystal's structure and ground state.", "Nearly all the compounds of Cm from which the hull is built are copies of like elements' compounds, so a missing competing phase is likelier than usual.", "r²SCAN binds monovalent Cu in oxides too weakly against divalent Cu and the metal, by about 0.1 eV for each Cu atom in our test against measurement. So it makes Cu₂O unstable against CuO and Cu, though the real one is stable.", "The ground state's band edges weren't searched for again with spin–orbit coupling, so its gap with that may be too wide. The ground state's two gaps alone don't show whether spin–orbit coupling has inverted the bands.", "With spin–orbit coupling a gap in r²SCAN is usually too narrow, unless the bands are inverted, so it needn't be nearer the real one than the gap without.", "r²SCAN can choose the wrong magnetic order, or give one to a crystal that really has none."], "caution": "Some of these results are doubtful; see the notes after them.", "structure": {"cell": {"a": 3.856, "b": 3.828, "c": 15.812, "beta": 90.79}, "sites": [["Sr", "2m", 0.0142, 0, 0.7226], ["Pb", "2n", 0.4949, 0.5, 0.8889], ["Cu", "1a", 0, 0, 0], ["Cu", "2n", 0.4936, 0.5, 0.3917], ["Cm", "1c", 0, 0, 0.5], ["O", "2m", 0.095, 0, 0.8858], ["O", "2m", 0.4945, 0, 0.4029], ["O", "2n", 0.0057, 0.5, 0.5978], ["O", "2n", 0.4842, 0.5, 0.2474]], "relaxed_in": "r²SCAN", "starting_structure": "a guess, made by putting other elements into another crystal's structure, with its cell estimated from like compounds, by learned potentials and a fit to DFT's volumes"}, "values": {"refractive_index_at_long_wavelengths": 2.44, "electronic_permittivity": 5.95, "refractive_index_at_589_nm": 2.73, "refractive_index_at_589_nm_by_polarisation": {"at 8° from c": 2.6, "along b": 2.79, "nearly perpendicular to the bc plane": 2.79}, "birefringence_at_long_wavelengths": 0.151, "birefringence_at_589_nm": 0.194, "abbe_number": null, "onset_of_direct_absorption_at_1_per_μm_eV": 2.19, "onset_above_band_gap_eV": 0.04, "onset_of_direct_absorption_at_10_per_μm_eV": 2.82, "direct_absorption_at_589_nm_per_μm": 0, "efficiency_of_an_ideal_solar_cell_0.5_μm_thick_by_direct_absorption_percent": 18.0}, "ground_state": {"method": "r²SCAN", "program": "dft", "energy_above_hull_meV_per_atom": 12, "magnetic_order": "antiferromagnetic"}, "notes_on_the_results": {"notes": ["Every transition is moved up by 1.66 eV, which makes the least direct gap 2.17 eV, as in HSE06. That is also its band gap, to within 0.02 eV.", "The transition across r²SCAN's least direct gap is weak: its Kane energy 2|p|²/m is 0.10 eV, as a mean over polarisations. Several states lie at each end, and the Kane energy is summed over those at one end. The first transition at that point whose mean Kane energy is 1 eV or more lies 1.40 eV higher.", "Some polarisation reaches 1 per μm at 2.17 eV, and at 2.32 eV all of them do, a spread of 0.16 eV. The first polarisation lies along c and the last along b, 90° apart.", "Up to 9 eV, the mean ε₂, smoothed by 0.1 eV, has peaks of 6.0 at 3.0 eV, 7.1 at 5.5 eV and 4.5 at 8.7 eV.", "The mean index rises by 0.2794 from 656 to 486 nm, for an Abbe number of 6.2, which doesn't count, since the crystal absorbs at or near those wavelengths.", "Sunlight (AM1.5G) offers 11.5 mA/cm² above the band gap of 2.15 eV, of which a film 500 nm thick on a mirror, with no reflection at its front, absorbs 10.6. With only the radiative loss of a perfect absorber with that gap, a film's efficiency would be 18.0%. That is as uncertain as the absorption near the edge.", "The shift exceeds the gap that it corrects, so the strength of the absorption near the edge is uncertain. Where that absorption is strong, the index is uncertain too, even at long wavelengths. In a magnet one shift for all transitions is crude, and those within an ion's own shell, which colour many such crystals, are missing. With Pb and Cm, spin–orbit coupling could lower the edge by anything from almost nothing to about 1.2 eV, and no value from this spectrum is corrected for that. If p, d or f levels of Pb and Cm form a band edge, spin–orbit coupling mixes them, which can brighten a weak or forbidden transition, though not one that parity forbids, and can shrink the spread between polarisations. r²SCAN misplaces the f levels of Cm, so the transitions from or to them are unreliable.", "The remaining notes are on the crystal's structure and ground state.", "The crystal's relaxation began in space group P-1 with 16 atoms in the primitive cell, and ended within 0.03 Å of the higher symmetry of space group P2/m.", "Without a U, the gap in r²SCAN of a compound with moments on an open d shell can be several times too narrow."]}, "run_times": {"this_property": ["HSE06 single point with band energies (32 atoms, 16 k-points, bands at 4 k-points, spin-polarised): 12 min on 32 vCPUs (Intel Xeon).", "r²SCAN single point with independent-particle optics, 2 runs (32 atoms, 100 k-points, spin-polarised): 5.1 min (1 k-point for the optics, 86 empty bands) and 3.7 h (143 empty bands, k·p interpolation between the k-points) on 16 vCPUs (Intel Xeon).", "Together these used 67 vCPU-hours."]}}